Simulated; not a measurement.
{"formula": "Rb2NaNi2F7", "space_group": "I4/mmm", "property": "band gap", "method": {"name": "HSE06, without phonons or spin–orbit coupling", "program": "dft", "known_error": "In our tests on 44 magnetic insulators of 3d metals, HSE06 missed the measured gap, mostly an edge of absorption, by 0.7 eV on average, and was usually too wide."}, "notes": ["Whether the gap is direct is judged in the zone of the magnetic cell, which is twice as large as the crystal's primitive cell and folds its bands.", "Excitations within a partly filled d shell can absorb light far below this gap.", "The remaining notes are on the crystal's structure and ground state.", "r²SCAN+U can choose the wrong magnetic order, or give one to a crystal that really has none."], "values": {"band_gap_eV": 6.29, "gap_type": "indirect, but nearly direct", "least_direct_gap_eV": 6.31, "sizes_of_the_largest_moments_within_atomic_spheres_μB": {"Ni": 1.74}}, "structure": {"cell": {"a": 4.017, "c": 21.52}, "sites": [["Rb", "4e", 0, 0, 0.183], ["Na", "2a", 0, 0, 0], ["Ni", "4e", 0, 0, 0.409], ["F", "2b", 0, 0, 0.5], ["F", "4e", 0, 0, 0.3156], ["F", "8g", 0, 0.5, 0.0873]], "relaxed_in": "r²SCAN+U (U = 2.4 eV on Ni)", "starting_structure": "a calculated one from the Alexandria database"}, "ground_state": {"method": "r²SCAN+U", "program": "dft", "energy_above_hull_meV_per_atom": 44, "band_gap_eV": 5.19, "magnetic_order": "antiferromagnetic"}, "run_times": {"this_property": ["HSE06 single point with band energies (24 atoms, 36 k-points, bands at 3 k-points, spin-polarised): 1.8 min on 16 vCPUs (Intel Xeon)."]}}